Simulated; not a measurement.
{"material": "amorphous Sn₈₀Ga₂₀ oxide", "nominal_atomic_percent": {"Ga": 6.9, "O": 65.52, "Sn": 27.59}, "how_its_cells_were_made": "The learned potential PET-MAD-S 1.6 cooled 6 melts of about 100 atoms (starting temperature 3200 to 3500 K) at 71 to 76 K/ps, with its pressure corrected to DFT's, to 45% of their starting temperature, and then to 300 K in a few ps. VASP, in r²SCAN+rVV10 without spin, then relaxed each glass's atoms and volume at 0 K. Springs kept the hot anions from pairing. So fast a quench leaves more disorder than a real glass has, and the composition may really crystallise or unmix.", "cell": "Number 4 of 6. One cell's values scatter about the glass's.", "atoms_in_the_cell": {"Ga": 8, "O": 68, "Sn": 28}, "structure": {"method": "A learned potential's quench, last relaxed in r²SCAN+rVV10 by our DFT code.", "cubic_cell_side_angstrom": 10.867, "positions_angstrom": {"Ga": [[7.0, 6.31, 6.18], [9.99, 3.43, 7.45], [9.57, 0.6, 7.61], [1.65, 3.93, 2.63], [9.81, 7.53, 2.1], [4.23, 6.41, 2.15], [2.19, 4.33, 8.95], [7.1, 7.44, 3.21]], "O": [[4.06, 3.52, 5.31], [8.16, 10.51, 6.9], [10.55, 0.7, 2.67], [4.91, 9.92, 0.12], [10.4, 6.68, 0.5], [4.3, 7.43, 6.59], [5.89, 4.95, 6.94], [0.23, 10.42, 7.53], [7.29, 8.74, 10.26], [2.37, 8.74, 4.49], [9.66, 2.83, 3.87], [1.39, 8.88, 10.66], [10.13, 1.9, 6.35], [10.26, 7.4, 8.5], [4.38, 1.44, 0.15], [9.67, 1.96, 8.87], [5.76, 9.79, 8.24], [0.31, 3.46, 1.45], [6.51, 9.36, 5.02], [5.27, 1.25, 5.73], [7.88, 3.58, 2.24], [7.67, 2.86, 7.68], [5.26, 1.54, 2.84], [9.71, 9.31, 1.08], [8.55, 5.54, 5.34], [6.21, 6.17, 10.52], [2.32, 0.08, 2.1], [9.17, 5.16, 7.94], [6.24, 3.34, 10.77], [7.12, 0.77, 9.75], [1.85, 0.52, 5.55], [3.4, 3.26, 2.12], [4.26, 7.6, 9.24], [9.11, 1.71, 0.42], [8.11, 6.15, 2.24], [2.83, 5.22, 7.4], [3.9, 9.97, 6.11], [0.25, 3.85, 9.1], [1.89, 5.11, 4.23], [6.64, 3.42, 4.63], [10.47, 6.08, 3.26], [4.0, 4.77, 9.64], [3.6, 7.51, 0.82], [3.7, 6.86, 3.79], [1.89, 8.58, 7.72], [5.35, 4.88, 2.09], [0.85, 8.16, 2.27], [5.79, 7.69, 2.0], [0.57, 0.42, 10.57], [9.25, 9.93, 9.2], [6.16, 6.86, 4.64], [2.2, 2.63, 7.29], [2.23, 5.69, 1.89], [8.68, 4.43, 10.47], [8.66, 8.39, 3.43], [1.57, 2.75, 4.18], [10.48, 10.22, 4.93], [3.35, 10.86, 8.54], [0.21, 4.6, 6.37], [6.7, 7.14, 7.83], [2.29, 3.0, 10.3], [8.64, 8.0, 6.41], [0.43, 7.52, 5.54], [1.41, 5.94, 9.72], [4.74, 9.9, 3.3], [4.9, 2.1, 8.07], [8.04, 0.63, 4.25], [7.39, 0.2, 1.77]], "Sn": [[0.2, 1.39, 4.59], [10.18, 5.65, 9.67], [5.15, 0.51, 9.39], [8.58, 9.6, 5.08], [10.03, 6.42, 6.57], [1.55, 6.99, 3.84], [1.25, 9.47, 5.95], [6.07, 0.28, 4.2], [4.95, 3.44, 3.53], [4.19, 0.11, 1.69], [2.14, 4.02, 5.84], [5.48, 7.98, 10.86], [7.89, 2.64, 9.69], [0.34, 9.15, 9.02], [8.28, 10.4, 0.13], [4.49, 8.41, 4.8], [1.66, 7.01, 0.51], [3.42, 1.1, 6.76], [4.65, 5.99, 8.09], [6.04, 2.99, 6.53], [4.14, 3.4, 0.2], [0.66, 10.19, 1.41], [7.12, 4.94, 0.87], [3.88, 8.98, 7.85], [9.02, 4.69, 3.57], [0.31, 2.37, 10.65], [7.62, 8.9, 8.15], [8.69, 1.65, 2.46]]}}, "density": {"method": "The volume that VASP's r²SCAN+rVV10 gave after the learned potential's quench.", "known_error": "It was 4% from the measured density (root mean square) in 45 oxide glasses and dense films.", "g_per_cm3": 6.43}, "thermal_conductivity": {"method": "Calculated by the harmonic theory of Allen and Feldman, in r²SCAN+rVV10 without spin, by our plane-wave PAW DFT code. That relaxed the cell's atoms again at its volume, to 0.003 eV/Å, and found its force constants by perturbation theory, at 500 eV and Γ. They were interpolated to 4×4×4 wavevectors, with the long-ranged forces of the Born charges. A mode's diffusivity sums its couplings to the others by the heat flux, and we gave that sum's delta function a Gaussian's standard deviation of 1.1 meV, which is four spacings of the lower half of the modes. The modes have Bose–Einstein statistics, and the structure is frozen at every temperature. Anharmonicity, the long free paths of sound waves, any electrons' heat and a film's interfaces are left out.", "known_error": "It usually reads low, and it failed its check on films. For about 55 bulk oxide glasses at room temperature, it gave a median 0.8 of the measured value, and 0.65 to 1.1 for eight in ten. About a quarter of those were measured as diffusivities, which we multiplied by our own heat capacities. For 19 oxide and nitride films the median was 0.8 too, but that range was 0.5 to 1.6, and it predicted the changes between one laboratory's films no better than assuming none. In–Zn and In–Ga–Zn oxides read 0.45 to 0.75, and no oxide of Hf or Zr could be checked. Other temperatures are nearly unchecked, and the cold values can be much lower still, as Si₃N₄'s was at 100 K.", "at_300_k_w_per_m_k": 0.88, "along_x_y_and_z_at_300_k_w_per_m_k": [0.822, 0.952, 0.866], "by_temperature_w_per_m_k": {"100 K": 0.463, "150 K": 0.625, "200 K": 0.74, "250 K": 0.822, "300 K": 0.88, "400 K": 0.952, "500 K": 0.992, "600 K": 1.02}}, "dielectric_response": {"method": "Perturbation theory in r²SCAN+rVV10 by our DFT code, on a shifted 2×2×2 mesh, with the ions' part from the harmonic modes at Γ. One soft mode can dominate that part in a cell.", "known_error": "These weren't themselves checked against measurements. In 356 oxide cells both constants were a median 2% above those of a method in VASP, whose static constant erred by about 25% against measured oxides. That one was 1.6 to 1.8 times too high for five of nine films with much La or Zr, and only 0.4 to 0.6 of the four highest measured constants, those of Nb₂O₅, SrTa₂O₆, LaLuO₃ and a bismuth borate.", "electronic_dielectric_constant": 4.25, "static_dielectric_constant": 14.7, "mean_born_charges_e": {"Ga": 3.14, "O": -2.08, "Sn": 4.16}}, "run_times": ["r²SCAN+rVV10 relaxation, perturbation theory with a field and Allen–Feldman sums in our DFT code (104 atoms): 614 s on 16 vCPUs (AMD EPYC)."]}